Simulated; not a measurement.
{"formula": "CrMoO4", "space_group": "Cmmm", "property": "band gap and magnetic moments under pressure", "method": {"name": "r²SCAN+U (U = 1 eV on Cr and 2.7 eV on Mo), from cells of slightly less and more volume with the shape and atoms relaxed, at 0 K", "program": "dft", "known_error": "In our tests of r²SCAN on nine mostly stiff crystals without moments, the gap's dE/d ln V was on average 1.0 eV from the measured one and its dE/dP 7 meV per GPa, though a soft crystal's error per GPa can be many times that, and those tests say nothing of a magnet's slopes."}, "notes": ["The remaining notes are on the crystal's structure and ground state.", "The gap in r²SCAN+U may be too narrow, but a U on Mo or W can also open a gap in a crystal that is really a metal.", "r²SCAN+U can choose the wrong magnetic order, or give one to a crystal that really has none."], "caution": "The crystal's structure or ground state is in some doubt; see the notes after the results.", "structure": {"cell": {"a": 6.363, "b": 6.484, "c": 3.079}, "sites": [["Cr", "2a", 0, 0, 0], ["Mo", "2c", 0.5, 0, 0.5], ["O", "4h", 0.1997, 0, 0.5], ["O", "4i", 0, 0.3033, 0]], "relaxed_in": "r²SCAN+U (U = 1 eV on Cr and 2.7 eV on Mo)", "starting_structure": "a calculated one from the Materials Project"}, "values": {"gap_slope_with_pressure_meV_per_GPa": -10.6, "gap_slope_with_log_volume_eV": 2.52, "least_direct_gap_slope_with_log_volume_eV": 2.39, "log_moment_slope_with_log_volume": 0.28, "hydrostatic_bulk_modulus_GPa": 238}, "ground_state": {"method": "r²SCAN+U", "program": "dft", "energy_above_hull_meV_per_atom": 0, "band_gap_eV": 0.22, "magnetic_order": "ferromagnetic"}, "notes_on_the_results": {"notes": ["With 1% less and more volume (steps of 0.01 in ln V), and the shape and atoms relaxed, in the same magnetic order, the pressure changes by +2.43 and −2.32 GPa, which is a bulk modulus of 238 GPa. Each 1% of volume changes a by 0.35%, b by 0.42% and c by 0.23%.", "The r²SCAN+U gap changes by −26 meV when squeezed and by +25 meV when stretched, so dE/d ln V is 2.52 eV and dE/dP is −10.6 meV per GPa.", "The least direct gap changes by −24 meV when squeezed and by +24 meV when stretched, so its dE/d ln V is 2.39 eV and its dE/dP is −10.0 meV per GPa.", "The integral of the spin density's size, which is 0.72 μB per atom, changes by −0.28% when squeezed and by +0.29% when stretched, so d ln m/d ln V is 0.28. The net moment doesn't change.", "The remaining notes are on the crystal's structure and ground state.", "A U works against bonds between atoms of Mo or W, and favours moments in their place: in our tests with r²SCAN, it removed the pairs of MoO₂'s measured structure, and took the real La₂Mo₂O₇ from 9 to 67 meV per atom above the hull. Here such atoms have moments and lie near enough to bond, so those moments, the structure and any gap may be false, and the crystal may seem more stable than it is."]}, "run_times": {"this_property": ["r²SCAN+U relaxation in a fixed cell, 6 runs (6 atoms, 576 k-points, spin-polarised): from 9 s (1 step) to 16 s (4 steps) on 16 vCPUs (AMD EPYC), summing to 68 s.", "r²SCAN+U single point with band energies, 3 runs (6 atoms, 576 k-points, bands at 283 k-points, spin-polarised): 9 to 13 s each on 16 vCPUs (AMD EPYC), summing to 32 s.", "Together these used 27 vCPU-minutes."]}}